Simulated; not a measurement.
{"formula": "Sr2LaWO6", "space_group": "C2/m", "property": "phonon spectrum", "method": {"name": "harmonic phonons by finite displacements in r²SCAN+U", "program": "Our DFT code for the forces and phonopy 4.13 for the interpolation, with our own scripts for the force constants and sums", "known_error": "In our tests of r²SCAN, 11 of 136 crystals with a measured structure had an imaginary mode, and in 7 crystals whose lowest mode was at 20i to 73i cm⁻¹, VASP's lay within 9 cm⁻¹ of it."}, "notes": ["The force constants are from frozen waves at 8 distinct wavevectors, on a superlattice that is at least 11 Å across.", "Its magnetic state has less symmetry than its space group, as has any distortion that comes with it, which can split modes, and where it makes two kinds of one named point, the softer is listed.", "The LO–TO splitting is from Born charges and ε∞ found by perturbation theory in our DFT code with PBEsol+U, on the crystal as relaxed in PBEsol+U, with a U of 6.2 eV on W, so the longitudinal modes and the highest frequency are less sure than the rest.", "The zone's boundary is listed only where a wave doubles the cell.", "The dispersion's lines are in the reciprocal axes of the conventional cell, and run from Γ up to the wave that doubles the primitive cell. A point with * is interpolated, which is least sure for the lowest branches, and can make a real mode imaginary. At ζ = 0 the longitudinal modes have their shift for that direction. The moments make some equivalent directions unlike. Each line is only one of those, and its indices don't say which.", "A negative frequency is an imaginary one.", "Wavevectors q are in the reciprocal axes of the conventional cell.", "The values leave out spin–orbit coupling.", "The remaining notes are on the crystal's structure and ground state.", "The gap in r²SCAN+U may be too narrow, but a U on Mo or W can also open a gap in a crystal that is really a metal.", "The magnetic orders were compared without spin–orbit coupling, which is strong on W, and can change which is lowest.", "r²SCAN+U can choose the wrong magnetic order, or give one to a crystal that really has none.", "A U can give moments to a compound with one d electron that really has none, as it does the metal SrVO₃, and VO₂, whose ions really pair."], "caution": "Some of these results are doubtful; see the notes after them.", "values": {"has_imaginary_modes": true, "most_imaginary_frequency_cm-1": -69, "most_imaginary_at": "q = (1, 0, 0)", "highest_frequency_cm-1": 770, "optical_frequencies_at_gamma_cm-1": [65, 90, 128, 133, 139, 142, 153, 154, 161, 174, 186, 204, 242, 273, 278, 303, 303, 331, 333, 359, 401, 467, 489, 493, 546, 566, 768], "frequencies_at_zone_boundary_cm-1": {"q = (1, 0, 0)": [-69, 53, 59, 84, 98, 104, 117, 121, 127, 131, 151, 158, 177, 215, 244, 267, 293, 296, 311, 324, 341, 348, 411, 422, 466, 486, 527, 568, 672, 758], "q = (1, 0, 1/2)": [-24, 51, 77, 81, 82, 96, 109, 110, 161, 166, 167, 179, 184, 197, 206, 222, 293, 308, 310, 333, 337, 372, 385, 417, 494, 509, 541, 548, 682, 750], "q = (1/2, 1/2, 0)": [-19, 60, 78, 85, 100, 114, 132, 140, 147, 156, 166, 170, 193, 213, 213, 232, 282, 294, 301, 326, 336, 370, 392, 394, 502, 507, 526, 559, 691, 752], "q = (0, 0, 1/2)": [33, 45, 68, 82, 97, 106, 112, 137, 144, 152, 158, 159, 201, 203, 208, 237, 270, 287, 304, 312, 319, 344, 421, 421, 493, 526, 527, 549, 691, 762], "q = (1/2, 1/2, 1/2)": [54, 65, 87, 91, 97, 100, 112, 115, 143, 154, 158, 174, 189, 209, 226, 233, 257, 287, 289, 340, 341, 353, 406, 408, 475, 482, 508, 550, 674, 759]}, "dispersion_cm-1": {"(ζ, 0, 0)": {"ζ = 0": [0, 0, 0, 65, 90, 129, 133, 139, 153, 154, 159, 174, 180, 197, 204, 242, 278, 303, 303, 331, 333, 359, 378, 401, 467, 492, 546, 566, 673, 768], "ζ = 1/2*": [-51, 57, 74, 88, 90, 115, 125, 126, 142, 147, 158, 158, 170, 211, 238, 247, 275, 303, 307, 328, 347, 354, 399, 408, 477, 505, 538, 579, 688, 767], "ζ = 1": [-69, 53, 59, 84, 98, 104, 117, 121, 127, 131, 151, 158, 177, 215, 244, 267, 293, 296, 311, 324, 341, 348, 411, 422, 466, 486, 527, 568, 672, 758]}, "(0, ζ, 0)": {"ζ = 0": [0, 0, 0, 90, 128, 128, 133, 139, 142, 153, 161, 174, 175, 186, 204, 252, 273, 278, 303, 331, 333, 348, 359, 401, 489, 493, 546, 566, 649, 768], "ζ = 1/2*": [36, 62, 75, 87, 99, 106, 120, 133, 142, 149, 165, 183, 194, 210, 220, 242, 273, 295, 295, 319, 327, 376, 389, 401, 482, 506, 514, 553, 666, 753], "ζ = 1": [-69, 53, 59, 84, 98, 104, 117, 121, 127, 131, 151, 158, 177, 215, 244, 267, 293, 296, 311, 324, 341, 348, 411, 422, 466, 486, 527, 568, 672, 758]}, "(0, 0, ζ)": {"ζ = 0": [0, 0, 0, 65, 90, 129, 133, 139, 151, 153, 154, 170, 174, 199, 204, 242, 278, 282, 303, 321, 333, 359, 394, 401, 467, 489, 546, 566, 678, 768], "ζ = 1/4*": [10, 46, 76, 85, 88, 115, 120, 129, 135, 147, 156, 167, 178, 207, 215, 258, 258, 283, 300, 312, 329, 353, 406, 414, 477, 501, 542, 561, 683, 768], "ζ = 1/2": [33, 45, 68, 82, 97, 106, 112, 137, 144, 152, 158, 159, 201, 203, 208, 237, 270, 287, 304, 312, 319, 344, 421, 421, 493, 526, 527, 549, 691, 762]}}, "density_of_states": {"bin_width_cm-1": 40, "percent_of_modes": [1, 8, 13, 12, 10, 8, 3, 9, 7, 4, 4, 1, 7, 5, 1, 0, 2, 2, 2, 1], "percent_imaginary": 0.9}, "mean_frequency_cm-1": null, "zero_point_energy_meV_per_atom": null, "vibrational_entropy_J_per_K_mol_atoms": null, "isochoric_heat_capacity_J_per_K_mol_atoms": null}, "structure": {"cell": {"a": 10.15, "b": 6.001, "c": 6.016, "beta": 124.55}, "sites": [["Sr", "4i", 0.2452, 0, 0.7204], ["La", "2a", 0, 0, 0], ["W", "2d", 0, 0.5, 0.5], ["O", "4i", 0.2845, 0, 0.1788], ["O", "8j", 0.0619, 0.2648, 0.3347]], "relaxed_in": "r²SCAN+U (U = 3 eV on W)", "starting_structure": "a calculated one from the Alexandria database"}, "ground_state": {"method": "r²SCAN+U", "program": "our DFT code", "energy_above_hull_meV_per_atom": 79, "magnetic_order": "antiferromagnetic"}, "notes_on_the_results": {"notes": ["There are imaginary modes at 4 of the 8 wavevectors that were calculated. The lowest calculated mode is 69i cm⁻¹ at the zone-boundary point q = (1, 0, 0). It has 57% of its kinetic energy on Sr and 43% on O, and moves the atoms mostly along b. O moves furthest. So the crystal would distort at 0 K, unless zero-point motion prevents it. Heat can make such a structure stable, which harmonic phonons can't show.", "The optical frequencies at Γ are without the shift of the longitudinal modes, which takes none above the highest.", "The sums over the modes don't count as values, since they need every mode to be real. With every imaginary mode, which is 0.9% of all, taken as a real one of the same size, the sums over the zone give a mean frequency of 279 cm⁻¹, a zero-point energy of 51.9 meV per atom, and at 298 K an entropy of 26.2 and a heat capacity of 20.8 J/(K·mol of atoms). The lowest gap in the spectrum runs from 427 to 466 cm⁻¹.", "The forces are those of its calculated antiferromagnetic order at 0 K.", "The remaining notes are on the crystal's structure and ground state.", "The lowest calculated mixture of competing phases rests on the fitted energy of W, with which that metal's compounds are usually off by 0.1 eV for each of its atoms, and seldom by over 0.3. Alloys and other metal-rich compounds of W are left out in r²SCAN+U, and one of them might lower the mixture."]}, "run_times": {"this_property": ["Our DFT code, r²SCAN+U single point, 151 runs (spin-polarised): from 20 s (20 atoms, 96 k-points) to 93 s (40 atoms, 48 k-points) on 16 vCPUs (AMD EPYC), summing to 2.2 h.", "Our DFT code, PBEsol+U single point, 4 runs (20 atoms, spin-polarised): from 12 s (24 k-points, light settings) to 19 s (36 k-points) on 4 vCPUs (AMD EPYC), summing to 61 s.", "Our DFT code, PBEsol+U single point (20 atoms, 140 k-points, spin-polarised): 12 s on 16 vCPUs (AMD EPYC).", "Our DFT code, PBEsol+U search for the lowest filling of the orbitals, 2 runs (20 atoms, 8 k-points, spin-polarised, light settings): 13 to 70 s each on 4 vCPUs (AMD EPYC).", "Our DFT code, PBEsol+U relaxation (20 atoms, 36 k-points, spin-polarised, 8 steps): 24 s on 16 vCPUs (AMD EPYC).", "Our DFT code, PBEsol+U single point with band energies, 2 runs (20 atoms, 140 k-points, spin-polarised): 25 s (bands at 51 k-points) and 33 s (bands at 131 k-points) on 16 vCPUs (AMD EPYC).", "Our DFT code, PBEsol+U DFPT permittivity and Born charges with their ground state (20 atoms, 60 k-points, further k-points of its own for the field's response, spin-polarised): 92 s on 16 vCPUs (AMD EPYC).", "phonopy, phonon spectrum and thermal properties from given force constants (10 atoms): 5 s on 4 vCPUs (AMD EPYC).", "phonopy, phonon density of states from given force constants (10 atoms): 3 s on 4 vCPUs (AMD EPYC).", "phonopy, phonon dispersion from given force constants (10 atoms): 2 s on 4 vCPUs (AMD EPYC).", "Together these used 37 vCPU-hours."]}}